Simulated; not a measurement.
{"formula": "CeMgGa", "space_group": "P-62m", "property": "a calculation that gave no result", "of": {"calculation": "small strains"}, "method": {"name": "small strains, for the crystal as relaxed in r²SCAN", "program": "The DFT code for the ground state"}, "notes": ["The remaining notes are on the crystal's structure and ground state.", "r²SCAN leaves the 4f electron of trivalent Ce at the Fermi level, which can make an insulator a metal. A partly filled 4f shell has several states in r²SCAN, and a calculation can end in one that is up to 0.1 eV per atom above the lowest.", "r²SCAN can give a metal moments that are too large, or that the real one lacks, and can choose the wrong order."], "caution": "The crystal's structure or ground state is in some doubt; see the notes after the results.", "structure": {"cell": {"a": 7.489, "c": 4.587}, "sites": [["Ce", "3f", 0.4235, 0, 0], ["Mg", "3g", 0.7583, 0, 0.5], ["Ga", "1a", 0, 0, 0], ["Ga", "2d", "1/3", "2/3", 0.5]], "relaxed_in": "r²SCAN", "starting_structure": "a measured one from the Crystallography Open Database"}, "ground_state": {"method": "r²SCAN", "program": "dft", "energy_above_hull_meV_per_atom": 0, "magnetic_order": "antiferromagnetic", "kind_of_order_is_decided_in_this_method": false}, "notes_on_the_results": {"notes": ["A strained cell's electrons did not reach self-consistency.", "The remaining notes are on the crystal's structure and ground state.", "The magnetic order is undecided, since the states that were compared may fill their orbitals differently."]}, "run_times": {"this_calculation": ["r²SCAN relaxation in a fixed cell for the elastic constants, 2 runs (18 atoms, 648 k-points, spin-polarised, 3 steps): 5.5 to 7.8 min each on 16 vCPUs (AMD EPYC).", "r²SCAN relaxation in a fixed cell for the elastic constants, with its SCF unconverged, 4 runs (18 atoms, 648 k-points, spin-polarised): 19 to 37 min each on 16 vCPUs (AMD EPYC), summing to 1.8 h.", "Together these used 33 vCPU-hours."]}}